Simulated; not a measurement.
{"formula": "YFe2Ni", "space_group": "R-3m", "property": "magnetic moments under pressure", "method": {"name": "r²SCAN, from cells of slightly less and more volume with the shape and atoms relaxed, at 0 K", "program": "dft", "known_error": "In our tests of r²SCAN on three strongly magnetic metals, the net moment's fall with pressure was within 12% of the measured one in two of them, but three times too small in YFe₂, and in 29 crystals whose d ln m/d ln V was 1 or more, another meta-GGA found no magnetic order in half, and typically differed by a factor of two in the rest."}, "notes": ["The remaining notes are on the crystal's structure and ground state.", "r²SCAN puts the magnetic metals Cr, Fe and Co too low in energy beside many of their compounds, so one that has been made can seem unstable, most of all where that element is among its competing phases.", "r²SCAN can give a metal moments that are too large, or that the real one lacks, and can choose the wrong order."], "structure": {"cell": {"a": 5.06, "c": 24.97}, "sites": [["Y", "3a", 0, 0, 0], ["Y", "6c", 0, 0, 0.1419], ["Fe", "18h", 0.1673, 0.8327, 0.2521], ["Ni", "3b", 0, 0, 0.5], ["Ni", "6c", 0, 0, 0.3319]], "relaxed_in": "r²SCAN", "starting_structure": "a calculated one from the Open Quantum Materials Database"}, "values": {"log_moment_slope_with_log_volume": 0.86, "hydrostatic_bulk_modulus_GPa": 110}, "ground_state": {"method": "r²SCAN", "program": "dft", "energy_above_hull_meV_per_atom": 98, "magnetic_order": "ferromagnetic"}, "notes_on_the_results": {"notes": ["With 2% less and more volume (steps of 0.02 in ln V), and the shape and atoms relaxed, in the same magnetic order, the pressure changes by +2.29 and −2.11 GPa, which is a bulk modulus of 110 GPa. Each 1% of volume changes a by 0.39% and c by 0.22%.", "The integral of the spin density's size, which is 1.88 μB per atom, changes by −1.75% when squeezed and by +1.69% when stretched, so d ln m/d ln V is 0.86. The net moment changes by −0.081 and +0.073 μB per formula unit."]}, "run_times": {"this_property": ["r²SCAN relaxation in a fixed cell, 5 runs (12 atoms, 500 k-points, spin-polarised): from 40 s (2 steps) to 70 s (4 steps) on 16 vCPUs (Intel Xeon), summing to 4.4 min."]}}